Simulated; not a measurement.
{"formula": "C3H12GaP", "space_group": "P2_1/m", "property": "effective masses", "method": {"name": "r²SCAN+rVV10 without spin–orbit coupling or phonons, as the bare bands' conductivity masses, averaged over each edge's carriers at 300 K", "program": "The DFT code and BoltzTraP2 26.3.1", "known_error": "We have no test on crystals of molecules, whose masses depend strongly on the functional, and whose real carriers often hop as small polarons."}, "notes": ["A carrier's mass is the harmonic mean over directions.", "The distance to the next band is the least at one k-point, among the states within 0.1 eV of the edge.", "Coordinates of k are in the reciprocal axes of the conventional cell.", "The remaining notes are on the crystal's structure and ground state.", "In a crystal of molecules, the gap in r²SCAN+rVV10 was typically 35 to 45% narrower than by G₀W₀ in our tests."], "values": {"electron_mass_mₑ": 0.72, "electron_masses_by_direction_mₑ": {"at 16° from c": 0.58, "along b": 0.73, "at 16° from the normal to the bc plane": 0.97}, "electron_density_of_states_mass_mₑ": 0.73, "effective_density_of_conduction_states_at_300_K_per_cm3": 1.6e+19, "conduction_bottom_at": "zone-boundary point k = (0, 0, 0.5)", "distance_to_the_next_conduction_band_eV": 0.27, "hole_mass_mₑ": 1.7, "hole_masses_by_direction_mₑ": {"along c": 0.65, "normal to the bc plane": 8.2, "along b": 16}, "hole_density_of_states_mass_mₑ": 5.5, "effective_density_of_valence_states_at_300_K_per_cm3": 3.3e+20, "valence_top_at": "near k = (0.07, 0, −0.04)", "distance_to_the_next_valence_band_eV": 0.0}, "structure": {"cell": {"a": 5.785, "b": 9.009, "c": 7.02, "beta": 114.9}, "sites": [["Ga", "2e", 0.1101, 0.25, 0.1253], ["C", "2e", 0.7932, 0.25, 0.5783], ["C", "4f", 0.2699, 0.0911, 0.7371], ["P", "2e", 0.1123, 0.25, 0.7868], ["H", "2e", 0.7974, 0.25, 0.4242], ["H", "2e", 0.8185, 0.25, 0.0769], ["H", "4f", 0.1853, -0.0109, 0.7625], ["H", "4f", 0.2493, 0.103, 0.2327], ["H", "4f", 0.2529, 0.0941, 0.576], ["H", "4f", 0.3083, 0.6516, 0.4075], ["H", "4f", 0.4712, 0.0932, 0.8458]], "relaxed_in": "r²SCAN+rVV10", "starting_structure": "a measured one from the Crystallography Open Database"}, "ground_state": {"method": "r²SCAN+rVV10", "program": "dft", "energy_above_hull_meV_per_atom": 144, "magnetic_order": "none"}, "notes_on_the_results": {"notes": ["The remaining notes are on the crystal's structure and ground state.", "Its volume ends 5% smaller than in the measured structure from which it began. The calculation leaves out thermal and zero-point expansion."]}, "run_times": {"this_property": ["r²SCAN+rVV10 single point with band energies, 7 runs (34 atoms, 32 k-points): from 6 s (bands at 5 k-points) to 14 s (bands at 320 k-points) on 16 vCPUs (AMD EPYC), summing to 75 s.", "BoltzTraP2, band interpolation and Boltzmann transport (34 atoms, 7 bands, 568 irreducible k-points): 23 s on 4 vCPUs (Intel Xeon).", "Together these used 22 vCPU-minutes."]}}